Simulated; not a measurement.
{"formula": "HfZrRh2Sb2", "space_group": "R3m", "property": "lattice thermal conductivity", "of": {"temperature_K": 300}, "method": {"name": "the phonons' Boltzmann equation with three-phonon, four-phonon and isotope scattering, and wave-like tunnelling between branches, on forces from r²SCAN", "program": "The DFT code, phono3py 4.13 and FourPhonon 1.3, with our own scripts for the force constants", "known_error": "In our test of r²SCAN near 300 K on 44 crystals that are bonded in three dimensions, it lay typically 13% above single crystals' measured values and 50% above polycrystals', and one in ten was off by a factor of 2."}, "notes": ["Hf and Zr are ordered here on sites with like surroundings, over which a real sample may mix them at random. The conductivity is the ordered model's. Scattering by disorder is left out, so the disordered alloy's may be several times lower, above all where it mixes unlike masses.", "The conductivity is a mean over directions, for the perfect lattice as it is at 0 K, whether or not that survives to this temperature.", "The force constants were fitted to the forces in 186 randomly displaced supercells, with Born charges found by perturbation theory with r²SCAN.", "The strongest bonds set the cubic forces' share, which says little of a loosely held atom.", "The carriers' medians are weighted by the heat that each mode carries, and that of the free path needn't be the product of the other two. These medians follow whichever modes still carry the heat, so more scattering can raise them.", "Branches are counted from the lowest at each wavevector.", "The phonons' mesh has 2,025 wavevectors, and a listed mode's share of the heat is that of all its equivalent wavevectors together. The modes nearest Γ also stand for the longer waves that the mesh misses, so their shares, and those of the lowest frequencies, depend on the mesh.", "The grains' walls are taken to scatter every phonon. The values by axis within one grain include tunnelling.", "An element's sites are numbered in the order in which the structure lists them.", "Wavevectors q are in the reciprocal axes of the conventional cell.", "The values leave out spin–orbit coupling.", "The remaining notes are on the crystal's structure and ground state.", "The gap in r²SCAN is typically 20 to 30% too narrow, by our tests."], "values": {"conductivity_W_per_m_K": 14, "conductivity_by_axis_W_per_m_K": {"a": 14, "b": 14, "c": 13}, "isotopically_pure_conductivity_W_per_m_K": 14, "conductivity_in_100_nm_grains_W_per_m_K": 8.2, "conductivity_by_axis_within_one_100_nm_grain_W_per_m_K": {"a": 8.5, "b": 8.5, "c": 7.6}, "frequency_below_which_heat_is_carried_in_100_nm_grains_cm-1": {"50%": 90, "90%": 149}, "percent_of_heat_by_the_lowest_three_branches_in_100_nm_grains": 57, "lattice_thermal_diffusivity_mm2_per_s": 7.3, "isochoric_heat_capacity_MJ_per_m3_K": 1.91, "heat_carriers": {"median_free_path_nm": 51, "median_speed_km_per_s": 2.5, "median_lifetime_ps": 19, "percent_of_heat_capacity_that_carries_half_the_heat": 2.7}, "frequency_below_which_heat_is_carried_cm-1": {"50%": 73, "90%": 139}, "percent_of_heat_by_frequency_cm-1": {"0 to 20": 5, "20 to 40": 20, "40 to 60": 15, "60 to 80": 16, "80 to 100": 15, "100 to 120": 10, "120 to 140": 9, "140 to 160": 6, "over 160": 3}, "percent_of_heat_by_branch": {"1": 23, "2": 22, "3": 24, "4": 6, "5": 9, "6": 6, "7 to 18": 10}, "modes_that_carry_the_most_heat": [{"branch": 3, "at": "q = (1/15, 0, 0)", "equivalent_wavevectors": 6, "frequency_cm-1": 29, "speed_km_per_s": 5.0, "lifetime_ps": 100, "percent_of_heat": 3.4}, {"branch": 2, "at": "q = (1/15, 0, 0)", "equivalent_wavevectors": 6, "frequency_cm-1": 15, "speed_km_per_s": 2.7, "lifetime_ps": 220, "percent_of_heat": 2.1}, {"branch": 3, "at": "q = (0, 1/15, 1/3)", "equivalent_wavevectors": 6, "frequency_cm-1": 39, "speed_km_per_s": 4.9, "lifetime_ps": 70, "percent_of_heat": 1.9}, {"branch": 3, "at": "q = (1/15, 0, 1/3)", "equivalent_wavevectors": 6, "frequency_cm-1": 38, "speed_km_per_s": 4.9, "lifetime_ps": 71, "percent_of_heat": 1.9}, {"branch": 3, "at": "q = (0, 0, 1/3)", "equivalent_wavevectors": 2, "frequency_cm-1": 26, "speed_km_per_s": 5.0, "lifetime_ps": 170, "percent_of_heat": 1.8}, {"branch": 1, "at": "q = (1/15, 0, 0)", "equivalent_wavevectors": 6, "frequency_cm-1": 15, "speed_km_per_s": 2.6, "lifetime_ps": 160, "percent_of_heat": 1.5}, {"branch": 3, "at": "q = (1/15, 1/15, 1/3)", "equivalent_wavevectors": 12, "frequency_cm-1": 55, "speed_km_per_s": 4.7, "lifetime_ps": 36, "percent_of_heat": 1.5}, {"branch": 2, "at": "q = (1/15, 0, 1/3)", "equivalent_wavevectors": 6, "frequency_cm-1": 21, "speed_km_per_s": 2.7, "lifetime_ps": 150, "percent_of_heat": 1.2}], "heat_capacity_weighted_anharmonic_linewidth_percent_of_frequency": 0.37, "cubic_forces_at_classical_thermal_displacements_percent_of_harmonic": 13, "four_phonon_percent_of_heat_carrying_phonons_scattering": 4, "tunnelling_percent_of_conductivity": 0}, "structure": {"cell": {"a": 4.441, "c": 21.761}, "sites": [["Hf", "3a", 0, 0, 0], ["Zr", "3a", 0, 0, 0.4999], ["Rh", "3a", 0, 0, 0.1245], ["Rh", "3a", 0, 0, 0.6254], ["Sb", "3a", 0, 0, 0.2504], ["Sb", "3a", 0, 0, 0.7496]], "relaxed_in": "r²SCAN", "starting_structure": "a calculated one from the Alexandria database"}, "ground_state": {"method": "r²SCAN", "program": "dft", "energy_above_hull_meV_per_atom": 0, "magnetic_order": "none"}, "notes_on_the_results": {"notes": ["The conductivity would be 5% higher without four-phonon scattering, and 1% lower in the relaxation-time approximation.", "Our own correction for the longest sound waves, which phono3py's mesh samples poorly, gives 8% of the conductivity.", "By the fitted force constants, the lowest optical mode at Γ is 98 cm⁻¹, moving the atoms mostly perpendicular to c, with 41% of its kinetic energy on Rh (25% on Rh1 and 15% on Rh2), 29% on Sb (20% on Sb2), 19% on Hf and 10% on Zr; and the lowest mode of the waves that double the cell, at q = (0, 0, 3/2), is 56 cm⁻¹, moving the atoms mostly perpendicular to c, with 45% of its kinetic energy on Hf, 27% on Rh (25% on Rh2) and 27% on Sb (22% on Sb1). A mode can be low because its atoms are heavy, so these shares needn't show which atom is held most loosely.", "A separate calculation of its harmonic spectrum, by frozen waves, found no imaginary mode at its own wavevectors."]}, "run_times": {"this_property": ["Drawing of randomly displaced supercells: 1 s on 4 vCPUs (AMD EPYC).", "r²SCAN single point, 168 runs: from 15 s (18 atoms, 16 k-points) to 46 s (24 atoms, 24 k-points) on 4 vCPUs (AMD EPYC), summing to 84 min.", "r²SCAN single point, 22 runs (30 atoms): from 12 s (16 k-points) to 20 s (3×3×3 k-mesh) on 16 vCPUs (AMD EPYC), summing to 5.1 min.", "r²SCAN DFPT permittivity and Born charges with their ground state (6 atoms, 108 k-points, further k-points of its own for the field's response): 54 s on 4 vCPUs (AMD EPYC).", "phono3py and FourPhonon, phonon Boltzmann transport with three-phonon scattering and randomly sampled four-phonon processes, after a fit of force constants to given forces (6 atoms, 2,025 three-phonon q-points): 3.1 min on 16 vCPUs (AMD EPYC).", "Together these used 7.8 vCPU-hours."]}}